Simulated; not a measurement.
{"formula": "FeZrCl6", "space_group": "C2/c", "property": "dielectric response", "method": {"name": "r²SCAN+U+rVV10 (U = 2.5 eV on Fe) finite displacements for the vibrations and the Born charges, by forces and Berry phases, and HSE06 perturbation theory for the electronic permittivity, at 0 K, in its magnetic order", "program": "dft", "known_error": "In our tests of this method on magnetic insulators in which HSE06 gave a value, most of them with a U, the electronic permittivity was typically 5% from the measured one (12 crystals, whose mean errors reached 10%), and the static one typically 7% (15, many measured at room temperature, whose mean errors reached 21%), but no tested crystal was made of layers or chains."}, "notes": ["The indices and the reflectance, at normal incidence, hold well below the gap and above the vibrations, and the polarisability is by Clausius and Mossotti's relation. A single permittivity is a mean over directions, and the single index and the reflectance follow from the mean electronic permittivity. The principal indices are listed lowest first, and the birefringence is their spread.", "Tensors have x along a and y in the plane of a and b, and a Born tensor is that of the atom at its site's listed position, with a row for each direction of the field. An element's sites are numbered in the structure's order.", "The listed frequencies are harmonic, at Γ and transverse, with each degenerate set given once, and a negative one is imaginary. Stability away from Γ wasn't calculated.", "The remaining notes are on the crystal's structure and ground state.", "The crystal's structure is within 0.1 Å of space group P-31c.", "In our tests on five chlorides and bromides, the gap in r²SCAN with a U was up to 1.5 eV too narrow.", "r²SCAN+U+rVV10 can choose the wrong magnetic order, or give one to a crystal that really has none.", "With a U, an order of the d orbitals can distort a crystal far more than it really does."], "caution": "Some of these results are doubtful; see the notes after them.", "structure": {"cell": {"a": 6.286, "b": 10.877, "c": 11.71, "beta": 90.19}, "sites": [["Fe", "4e", 0, 0.0005, 0.25], ["Zr", "4e", 0, 0.3366, 0.25], ["Cl", "8f", 0.1466, 0.1677, 0.3698], ["Cl", "8f", 0.1738, 0.49, 0.3731], ["Cl", "8f", 0.175, 0.1577, 0.8698]], "relaxed_in": "r²SCAN+U+rVV10 (U = 2.5 eV on Fe)", "starting_structure": "a measured one from the Crystallography Open Database"}, "values": {"static_permittivity": null, "electronic_permittivity": 3.35, "ionic_permittivity": null, "refractive_index": 1.83, "principal_refractive_indices": [1.73, 1.865, 1.89], "birefringence": 0.16, "reflectance_below_the_gap": 0.086, "electronic_polarisability_Å3_per_formula_unit": 21.0, "static_permittivity_tensor": null, "electronic_permittivity_tensor": [[3.57, 0, 0.02], [0, 3.48, 0], [0.02, 0, 2.99]], "born_charges_e": [{"site": "Fe", "mean": 1.91, "tensor": [[1.85, 0, 0.11], [0, 2.56, 0], [0.1, 0, 1.31]]}, {"site": "Zr", "mean": 4.98, "tensor": [[6.25, 0, 0.01], [0, 5.14, 0], [0.03, 0, 3.56]]}, {"site": "Cl1", "mean": -1.13, "tensor": [[-0.71, 0.76, -0.33], [0.21, -1.87, 0.3], [-0.32, 0.3, -0.81]]}, {"site": "Cl2", "mean": -1.09, "tensor": [[-1.24, -0.5, 0.01], [-0.65, -1.2, -0.45], [-0.15, -0.46, -0.82]]}, {"site": "Cl3", "mean": -1.23, "tensor": [[-2.11, -0.63, 0.27], [-0.35, -0.77, -0.12], [0.41, -0.12, -0.8]]}], "infrared_active_frequencies_cm-1": [-196, 81, 89, 89, 99, 121, 124, 128, 144, 154, 159, 206, 220, 220, 236, 250, 270, 303, 309, 320, 323], "permittivity_that_each_adds": null, "other_optical_frequencies_cm-1": [-195, 27, 27, 55, 82, 86, 89, 99, 119, 127, 128, 145, 154, 163, 208, 221, 222, 239, 250, 267, 301, 307, 326, 357], "highest_polar_longitudinal_frequency_cm-1": 359}, "ground_state": {"method": "r²SCAN+U+rVV10", "program": "dft", "energy_above_hull_meV_per_atom": 0, "magnetic_order": "antiferromagnetic", "kind_of_order_is_decided_in_this_method": false}, "notes_on_the_results": {"notes": ["Perturbation theory here doesn't take r²SCAN with spin, so the electronic permittivity is HSE06's, on the same structure. The field's k-mesh was a little too coarse. So HSE06's response is corrected by half of the change that PBEsol+U shows from that mesh to a converged one, since HSE06's electronic permittivity changed by about that share in our tests. Uncorrected, the mean electronic permittivity is 3.33.", "Light that passes straight through the layers has indices of 1.865 and 1.890, which differ by 0.024.", "The static permittivity is too unsure to count as a result. A vibration at Γ is imaginary, at 196i cm⁻¹, so in r²SCAN+U+rVV10 the crystal would distort, unless zero-point motion or heat holds it. The ions' response holds only at a minimum. Moving the atoms along the vibration at 196i cm⁻¹ would lower the space group to Cc. From the electrons and the real vibrations alone, the static permittivity would be 8.13 along b, and from 3.97 to 7.75 in the plane of a and c, with a mean of 6.62. That leaves out a polar vibration that came out imaginary or at zero, so a real crystal's value may be far higher for a field along that vibration's dipole.", "The lowest optical vibration's kinetic energy is 58% Cl, 28% Zr and 15% Fe, and the highest one's 55% Cl and 36% Zr.", "By site, the lowest vibration's kinetic energy is 28% Zr, 27% Cl3, 25% Cl1 and 15% Fe.", "The structure's symmetry forbids piezoelectricity.", "For comparison, the crystal was relaxed again and calculated wholly in PBEsol, with a U of 3.5 eV on Fe, without dispersion forces. Its volume there is 8.1% larger. Its gap on the k-mesh is then 2.65 eV. That gives a mean electronic permittivity of 3.39 and no firm static one, with the lowest vibration at 80i cm⁻¹. That relaxation, and any run in PBEsol with phonons or Berry phases, count in this record's times, but not in its values.", "The remaining notes are on the crystal's structure and ground state.", "The crystal's relaxation began in space group P-31c with 16 atoms in the primitive cell, and didn't keep that symmetry.", "The magnetic order is undecided, since the lowest states are too close to rank with confidence.", "The gap depends on the order: in r²SCAN+U+rVV10 and on the same k-points, another state, with a net moment of 4.0 μB per formula unit, has a gap that is 0.06 eV narrower."]}, "run_times": {"this_property": ["r²SCAN+U+rVV10 finite-difference Γ-point phonons with their ground state (16 atoms, 42 k-points, spin-polarised): 49 min on 16 vCPUs (Intel Xeon).", "r²SCAN+U+rVV10 single point with Berry-phase polarisation, 25 runs (16 atoms, 75 k-points, spin-polarised): 24 s to 2.6 min each on 16 vCPUs, summing to 40 min.", "HSE06 single point (16 atoms, 12 k-points, spin-polarised): 6.9 min on 16 vCPUs (Intel Xeon).", "HSE06 DFPT permittivity and Born charges with their ground state (16 atoms, 12 k-points, spin-polarised): 1.7 h on 32 vCPUs (Intel Xeon).", "PBEsol+U single point, 4 runs (16 atoms, spin-polarised): from 11 s (24 k-points) to 33 s (18 k-points, light settings) on 4 vCPUs, summing to 82 s.", "PBEsol+U search for the lowest filling of the orbitals, 3 runs (16 atoms, spin-polarised, light settings): from 11 s to 85 s (both of those: 12 k-points) on 4 vCPUs (Intel Xeon), summing to 2.1 min.", "PBEsol+U single point (16 atoms, 108 k-points, spin-polarised): 33 s on 16 vCPUs (Intel Xeon).", "PBEsol+U single point, 2 runs (16 atoms, 18 k-points, spin-polarised, light settings): 12 s each on 4 vCPUs (Intel Xeon).", "PBEsol+U single point with band energies, 2 runs (16 atoms, 108 k-points, spin-polarised): 27 s (bands at 46 k-points) and 44 s (bands at 61 k-points) on 16 vCPUs.", "PBEsol+U DFPT permittivity and Born charges with their ground state, 2 runs (16 atoms, spin-polarised): 2.2 min (12 k-points) and 5.2 min (42 k-points, 128-point k-mesh for the field's response in a reduced basis) on 16 vCPUs (Intel Xeon).", "PBEsol+U relaxation, 2 runs (16 atoms, 24 k-points, spin-polarised): 21 s (2 steps) and 90 s (10 steps) on 4 vCPUs.", "PBEsol+U relaxation (16 atoms, 108 k-points, spin-polarised, 2 steps): 4 s on one H100 GPU.", "PBEsol+U single point with band energies, 3 runs (16 atoms, 108 k-points, spin-polarised): from 57 s (bands at 50 k-points) to 5.5 min (bands at 31 k-points) on 4 vCPUs, summing to 8.0 min.", "PBEsol+U DFPT Γ-point phonons, permittivity and Born charges with their ground state (16 atoms, 48 k-points, 360-point k-mesh for the field's response in a reduced basis, spin-polarised): 29 min on 32 vCPUs (AMD EPYC).", "Together these used 100 vCPU-hours and 4 s of an H100."]}}